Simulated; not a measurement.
{"material": "Mg(0001) on N-ended Ta₂N(−12−11) (ε-Fe₂N structure)", "family": "metal films on conducting carbides and nitrides", "design": {"metal": "Mg(0001)", "substrate": "Ta2N(-12-11):N"}, "interface": "Mg(0001) on N-ended Ta₂N(−12−11) (ε-Fe₂N structure)", "metal_structure": "hcp", "model": "A clean film on a clean face, at 0 K. It is strained to a common cell with at least six of its atoms to a layer, and never to a smaller one or a multiple of that, even where the two lattices match, so it usually meets the face at many different sites. The work of adhesion is the work to part them, or twice the metal's surface energy if that is less. The contact angle follows from it by the Young–Dupré equation.", "method": "r²SCAN+rVV10 with PAW at 450 eV, in the DFT code. The learned potential PET-MAD searched for the face's reconstruction and the film's placing, and DFT relaxed the lowest that it found, with the ceramic's lower half held and the film's outer layers rigid. There is no dipole correction. Each material's crystal and surface energy, and an insulator's band edges, were calculated once beforehand, and aren't among this design's timed runs.", "check_against_measurements": {"summary": "The work of adhesion was compared with published wetting, mostly read at second hand (Samsonov 1980, Xiao 1996, Nicholas 1998, Frage 2002, and others). Nearly all is of liquid drops, whose works were divided by 0.78, the median ratio of the liquids' measured tensions to the calculated surface energies. Only six pairs on these crystals were scored, too few for a verdict. Changes between Ag, Cu, Co and Ni on TiN were 0.89 J/m² off, against 1.68 for predicting none. The one change of substrate was 2.7 J/m² off, against a single doubtful angle for Co on ZrN, so the least change is supported only for a change of metal. On TiN and TiC, Ag, Cu, Co and Sn came out 0.5 to 1.2 J/m² too high. Pairs that reacted in the laboratory or were disputed were left out, though some are allowed here, such as Co on TiC. The angle was not scored, and the height is unchecked. Those six are all on the rock salt structure. Two that were found later, Cu on Mo₂C and Ag on Ti₂SnC, were missed by 0.1 and 0.2 J/m². The second was calculated to wet fully, so its value is just twice silver's surface energy. The other structures are unchecked, as are films of Sb, Bi and compounds.", "properties": {"work of adhesion": {"bar": "missed, with an error in a change of 1.30 J/m² where at most 0.45 was allowed, on 4 independent changes where 8 were needed", "least_change_taken_as_resolved": "1.5 J/m²"}}}, "warnings": ["This face's ending names its highest atoms, or an ionic crystal's highest cation, which needn't make up its whole outer plane."], "caution": "Some of these results are doubtful; see the notes after them.", "work_of_adhesion_J_per_m2": 1.33, "work_to_part_J_per_m2": 2.4, "work_to_part_before_sides_relax_J_per_m2": 2.98, "work_to_part_by_PET_MAD_J_per_m2": 2.38, "given_back_as_sides_relax_J_per_m2": {"film": 0.25, "ceramic": 0.33}, "contact_angle_degrees": 0, "metal_surface_energy_J_per_m2": 0.66, "ceramic_surface_energy_mean_of_both_faces_J_per_m2": 2.78, "first_layer_above_highest_ceramic_atom_angstrom": 1.22, "first_layer_to_nearest_ceramic_atom": {"Mg–Ta": {"least_angstrom": 2.98, "mean_angstrom": 3.03, "film_atoms": 12, "film_atoms_near_the_least": 12, "near_means_within_angstrom": 0.35}, "Mg–N": {"least_angstrom": 2.15, "mean_angstrom": 2.45, "film_atoms": 12, "film_atoms_near_the_least": 10, "near_means_within_angstrom": 0.35}}, "in_the_top_angstrom_of_a_cell_of_the_bare_face": "3 N and 2 Ta", "area_angstrom2": 102.1, "film_principal_strains": [0.0126, -0.0427], "angle_as_laid_between_film_shortest_in_plane_bond_and_face_shortest_repeat_degrees": 10.7, "k_mesh": [3, 2, 1], "crystals": ["Ta₂N is indexed in P-31m, with a = 5.279 Å, c = 4.921 Å, as DFT relaxed it. It started from the Materials Project's entry mp-1079438, which PET-MAD relaxed first."], "structure_relaxed_by_PET_MAD": {"cell_angstrom": [[-5.792, 7.075, 0.0], [-8.641, -7.075, 0.0], [0.0, 0.0, 28.398]], "elements": ["Ta", "Ta", "Ta", "Ta", "Ta", "Ta", "N", "N", "N", "N", "Ta", "Ta", "Ta", "Ta", "Ta", "Ta", "N", "N", "Ta", "Ta", "Ta", "Ta", "Ta", "Ta", "N", "N", "N", "N", "Ta", "Ta", "Ta", "Ta", "Ta", "Ta", "N", "N", "Ta", "Ta", "Ta", "Ta", "Ta", "Ta", "N", "N", "N", "N", "Ta", "Ta", "Ta", "Ta", "Ta", "Ta", "N", "N", "Ta", "Ta", "Ta", "Ta", "Ta", "Ta", "N", "N", "N", "N", "Ta", "Ta", "Ta", "Ta", "Ta", "Ta", "N", "N", "Mg", "Mg", "Mg", "Mg", "Mg", "Mg", "Mg", "Mg", "Mg", "Mg", "Mg", "Mg", "Mg", "Mg", "Mg", "Mg", "Mg", "Mg", "Mg", "Mg", "Mg", "Mg", "Mg", "Mg", "Mg", "Mg", "Mg", "Mg", "Mg", "Mg", "Mg", "Mg", "Mg", "Mg", "Mg", "Mg", "Mg", "Mg", "Mg", "Mg", "Mg", "Mg", "Mg", "Mg", "Mg", "Mg", "Mg", "Mg"], "positions_angstrom": [[-5.259, 1.602, 5.676], [-12.475, 1.602, 5.676], [-8.592, -3.21, 5.649], [-7.167, 3.865, 5.649], [-10.634, -0.716, 5.649], [-3.417, -0.716, 5.649], [-8.851, -5.278, 5.5], [-7.426, 1.796, 5.5], [-12.713, -0.562, 5.501], [-5.496, -0.562, 5.501], [-4.311, 4.387, 5.88], [-5.735, -2.687, 5.88], [-2.342, 1.981, 5.88], [-9.558, 1.981, 5.88], [-7.58, -0.298, 5.95], [-6.156, 6.776, 5.95], [-9.099, -1.542, 6.813], [-7.674, 5.533, 6.813], [-10.605, -2.775, 7.81], [-9.181, 4.3, 7.81], [-8.698, -5.167, 7.843], [-7.274, 1.908, 7.843], [-12.574, -0.433, 7.844], [-5.357, -0.433, 7.844], [-4.104, 4.486, 7.971], [-5.528, -2.589, 7.971], [-2.204, 2.166, 7.97], [-9.42, 2.166, 7.97], [-2.381, 0.018, 8.198], [-9.597, 0.018, 8.198], [-6.243, 4.736, 8.197], [-7.668, -2.338, 8.197], [-4.323, 2.368, 8.208], [-11.54, 2.368, 8.208], [-5.792, 1.166, 9.18], [-7.217, -5.908, 9.18], [-7.269, -0.044, 10.193], [-0.053, -0.042, 10.194], [-3.912, 4.666, 10.147], [-5.339, -2.411, 10.148], [-1.994, 2.322, 10.148], [-9.212, 2.322, 10.146], [-2.188, 0.186, 10.379], [-9.406, 0.185, 10.375], [-6.046, 4.896, 10.376], [-7.471, -2.18, 10.379], [-6.264, 2.765, 10.504], [-7.69, -4.31, 10.507], [-4.318, 0.39, 10.504], [-11.536, 0.389, 10.506], [-9.607, -1.956, 10.563], [-8.183, 5.12, 10.561], [-11.11, -3.182, 11.525], [-3.894, -3.184, 11.523], [-3.982, 2.659, 12.451], [-5.406, -4.418, 12.452], [-2.029, 0.342, 12.55], [-9.246, 0.338, 12.542], [-5.872, 5.024, 12.545], [-7.295, -2.052, 12.552], [-6.066, 2.873, 12.672], [-7.491, -4.202, 12.678], [-4.175, 0.566, 12.674], [-11.393, 0.565, 12.674], [-11.594, -1.537, 12.814], [-4.379, -1.537, 12.81], [-9.595, -3.985, 12.815], [-8.17, 3.091, 12.809], [-6.305, 0.749, 12.89], [-13.522, 0.749, 12.896], [-7.793, -0.461, 13.829], [-0.572, -0.472, 13.834], [-18.776, -3.519, 15.127], [-21.801, -4.068, 14.977], [-15.406, 1.123, 15.222], [-18.46, 0.655, 14.965], [-20.739, -1.162, 15.215], [-23.719, -1.682, 14.855], [-17.332, 3.511, 15.132], [-20.376, 2.996, 14.959], [-22.645, 1.164, 15.203], [-19.884, -6.408, 14.964], [-19.293, 5.871, 15.212], [-16.499, -1.695, 14.848], [-18.272, -1.781, 17.626], [-21.248, -2.63, 17.74], [-22.334, -5.653, 17.701], [-17.027, 1.055, 17.729], [-20.215, 0.578, 17.659], [-23.188, -0.281, 17.765], [-24.26, -3.281, 17.655], [-18.947, 3.416, 17.715], [-22.142, 2.935, 17.642], [-19.31, -4.978, 17.716], [-26.196, -0.932, 17.684], [-15.109, -1.314, 17.766], [-19.519, -3.079, 20.335], [-22.644, -3.669, 20.335], [-15.198, 0.458, 20.335], [-18.324, -0.131, 20.335], [-21.45, -0.721, 20.335], [-24.575, -1.31, 20.335], [-17.129, 2.816, 20.335], [-20.255, 2.227, 20.335], [-23.38, 1.637, 20.335], [-20.714, -6.027, 20.335], [-19.06, 5.175, 20.335], [-16.393, -2.49, 20.335], [-18.079, -1.9, 22.898], [-21.204, -2.49, 22.898], [-22.399, -5.437, 22.898], [-16.884, 1.048, 22.898], [-20.009, 0.458, 22.898], [-23.135, -0.131, 22.898], [-24.33, -3.079, 22.898], [-18.814, 3.406, 22.898], [-21.94, 2.816, 22.898], [-19.274, -4.848, 22.898], [-26.261, -0.721, 22.898], [-14.953, -1.31, 22.898]]}, "structure_relaxed_by_DFT": {"cell_angstrom": [[-5.792, 7.075, 0.0], [-8.641, -7.075, 0.0], [0.0, 0.0, 28.398]], "elements": ["Ta", "Ta", "Ta", "Ta", "Ta", "Ta", "N", "N", "N", "N", "Ta", "Ta", "Ta", "Ta", "Ta", "Ta", "N", "N", "Ta", "Ta", "Ta", "Ta", "Ta", "Ta", "N", "N", "N", "N", "Ta", "Ta", "Ta", "Ta", "Ta", "Ta", "N", "N", "Ta", "Ta", "Ta", "Ta", "Ta", "Ta", "N", "N", "N", "N", "Ta", "Ta", "Ta", "Ta", "Ta", "Ta", "N", "N", "Ta", "Ta", "Ta", "Ta", "Ta", "Ta", "N", "N", "N", "N", "Ta", "Ta", "Ta", "Ta", "Ta", "Ta", "N", "N", "Mg", "Mg", "Mg", "Mg", "Mg", "Mg", "Mg", "Mg", "Mg", "Mg", "Mg", "Mg", "Mg", "Mg", "Mg", "Mg", "Mg", "Mg", "Mg", "Mg", "Mg", "Mg", "Mg", "Mg", "Mg", "Mg", "Mg", "Mg", "Mg", "Mg", "Mg", "Mg", "Mg", "Mg", "Mg", "Mg", "Mg", "Mg", "Mg", "Mg", "Mg", "Mg", "Mg", "Mg", "Mg", "Mg", "Mg", "Mg"], "positions_angstrom": [[-5.259, 1.602, 5.676], [-12.475, 1.602, 5.676], [-8.592, -3.21, 5.649], [-7.167, 3.865, 5.649], [-10.634, -0.716, 5.649], [-3.417, -0.716, 5.649], [-8.851, -5.278, 5.5], [-7.426, 1.796, 5.5], [-12.713, -0.562, 5.501], [-5.496, -0.562, 5.501], [-4.311, 4.387, 5.88], [-5.735, -2.687, 5.88], [-2.342, 1.981, 5.88], [-9.558, 1.981, 5.88], [-7.58, -0.298, 5.95], [-6.156, 6.776, 5.95], [-9.099, -1.542, 6.813], [-7.674, 5.533, 6.813], [-10.605, -2.775, 7.81], [-9.181, 4.3, 7.81], [-8.698, -5.167, 7.843], [-7.274, 1.908, 7.843], [-12.574, -0.433, 7.844], [-5.357, -0.433, 7.844], [-4.104, 4.486, 7.971], [-5.528, -2.589, 7.971], [-2.204, 2.166, 7.97], [-9.42, 2.166, 7.97], [-2.381, 0.018, 8.198], [-9.597, 0.018, 8.198], [-6.243, 4.736, 8.197], [-7.668, -2.338, 8.197], [-4.323, 2.368, 8.208], [-11.54, 2.368, 8.208], [-5.792, 1.166, 9.18], [-7.217, -5.908, 9.18], [-7.268, -0.044, 10.178], [-0.054, -0.042, 10.178], [-3.9, 4.672, 10.146], [-5.324, -2.403, 10.148], [-1.982, 2.331, 10.148], [-9.199, 2.329, 10.145], [-2.176, 0.177, 10.361], [-9.391, 0.176, 10.36], [-6.049, 4.909, 10.36], [-7.473, -2.168, 10.361], [-6.257, 2.767, 10.498], [-7.678, -4.307, 10.5], [-4.313, 0.399, 10.499], [-11.532, 0.394, 10.5], [-9.608, -1.959, 10.542], [-8.185, 5.117, 10.541], [-11.097, -3.172, 11.525], [-3.877, -3.177, 11.523], [-3.965, 2.665, 12.445], [-5.387, -4.412, 12.447], [-2.015, 0.34, 12.504], [-9.238, 0.333, 12.5], [-5.864, 5.03, 12.5], [-7.282, -2.042, 12.506], [-6.05, 2.895, 12.638], [-7.473, -4.178, 12.64], [-4.146, 0.575, 12.638], [-11.368, 0.574, 12.639], [-11.62, -1.527, 12.783], [-4.398, -1.53, 12.778], [-9.586, -4.008, 12.781], [-8.159, 3.062, 12.781], [-6.302, 0.748, 12.824], [-13.521, 0.751, 12.829], [-7.79, -0.466, 13.793], [-0.572, -0.47, 13.796], [-18.789, -3.528, 15.103], [-21.793, -4.055, 14.923], [-15.401, 1.139, 15.179], [-18.443, 0.659, 14.917], [-20.724, -1.162, 15.174], [-23.729, -1.682, 14.816], [-17.34, 3.502, 15.109], [-20.362, 2.997, 14.914], [-22.637, 1.164, 15.164], [-19.878, -6.398, 14.919], [-19.288, 5.879, 15.173], [-16.498, -1.707, 14.811], [-18.277, -1.81, 17.617], [-21.262, -2.64, 17.721], [-22.336, -5.664, 17.678], [-17.028, 1.027, 17.717], [-20.215, 0.562, 17.648], [-23.197, -0.288, 17.729], [-24.279, -3.295, 17.647], [-18.941, 3.397, 17.71], [-22.147, 2.918, 17.627], [-19.314, -4.98, 17.713], [-26.201, -0.945, 17.664], [-15.107, -1.336, 17.73], [-19.533, -3.094, 20.287], [-22.659, -3.683, 20.287], [-15.213, 0.444, 20.287], [-18.338, -0.146, 20.287], [-21.464, -0.735, 20.287], [-24.59, -1.325, 20.287], [-17.143, 2.802, 20.287], [-20.269, 2.212, 20.287], [-23.395, 1.623, 20.287], [-20.728, -6.042, 20.287], [-19.074, 5.16, 20.287], [-16.408, -2.504, 20.287], [-18.093, -1.915, 22.85], [-21.219, -2.504, 22.85], [-22.414, -5.452, 22.85], [-16.898, 1.033, 22.85], [-20.024, 0.444, 22.85], [-23.149, -0.146, 22.85], [-24.344, -3.094, 22.85], [-18.829, 3.391, 22.85], [-21.954, 2.802, 22.85], [-19.288, -4.862, 22.85], [-26.275, -0.736, 22.85], [-14.967, -1.325, 22.85]]}, "work_of_adhesion_is_capped": "The calculated work to part is larger than the metal's own work of cohesion, so the work of adhesion is the latter. The work to part is the interface's, and a margin of under about 0.1 J/m² doesn't settle which would break first.", "notes_on_the_results": {"warnings": ["The first layer's atoms have moved sideways against one another by 0.7 Å in rms, so that layer has turned or rearranged under the rest of the film, and the results are for that structure. In PET-MAD this placing takes 2.38 J/m² to part, against a median of 2.38 for all 16."]}, "run_times": ["search of a film's placings with PET-MAD (120 atoms): 63 s on 16 vCPUs (Intel Xeon).", "r²SCAN+rVV10 relaxation of a slab, 5 runs (48 to 120 atoms): 21 to 454 s each on 16 vCPUs (AMD EPYC, Intel Xeon)."]}